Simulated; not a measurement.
{"formula": "BaZn2(AsO4)2", "space_group": "P2_1/c", "property": "effective masses", "method": {"name": "r²SCAN without spin–orbit coupling or phonons, as the bare bands' conductivity masses, averaged over each edge's carriers at 300 K", "program": "The DFT code and BoltzTraP2 26.3.1", "known_error": "We have no test on bands as narrow as its holes', whose masses depend strongly on the functional, and whose real carriers often hop as small polarons, while in our tests the electrons' masses of 12 semiconductors were 8% off HSE06's."}, "notes": ["A carrier's mass is the harmonic mean over directions.", "The distance to the next band is the least at one k-point, among the states within 0.1 eV of the edge.", "A density-of-states mass gives the effective density of states at 300 K, and can lie under the conductivity mass where a band isn't parabolic.", "The remaining notes are on the crystal's structure and ground state.", "The gap in r²SCAN is typically 20 to 30% too narrow, by our tests."], "values": {"electron_mass_mₑ": 0.45, "electron_masses_by_direction_mₑ": {"along b": 0.44, "at 11° from [10−1]": 0.46, "at 8° from [101]": 0.47}, "electron_density_of_states_mass_mₑ": 0.45, "effective_density_of_conduction_states_at_300_K_per_cm3": 7.5e+18, "conduction_bottom_at": "Γ", "distance_to_the_next_conduction_band_eV": 1.44, "hole_mass_mₑ": 31, "hole_masses_by_direction_mₑ": {"at 10° from [10−1]": 26, "at 14° from [101]": 32, "along b": 36}, "hole_density_of_states_mass_mₑ": 13, "effective_density_of_valence_states_at_300_K_per_cm3": 1.2e+21, "valence_top_at": "Γ", "distance_to_the_next_valence_band_eV": 0.0}, "structure": {"cell": {"a": 8.831, "b": 10.027, "c": 9.405, "beta": 91.41}, "sites": [["Ba", "4e", 0.2491, 0.0855, 0.1097], ["Zn", "4e", 0.0804, 0.6857, 0.0568], ["Zn", "4e", 0.4291, 0.0758, 0.7194], ["As", "4e", 0.0598, 0.0861, 0.7431], ["As", "4e", 0.4476, 0.7007, 0.067], ["O", "4e", 0.0093, 0.0638, 0.3076], ["O", "4e", 0.06, 0.1958, 0.6081], ["O", "4e", 0.0547, 0.6308, 0.6226], ["O", "4e", 0.2364, 0.08, 0.8174], ["O", "4e", 0.282, 0.6424, 0.0018], ["O", "4e", 0.4195, 0.1942, 0.5594], ["O", "4e", 0.4383, 0.6381, 0.6206], ["O", "4e", 0.4903, 0.1032, 0.2959]], "relaxed_in": "r²SCAN", "starting_structure": "a measured one from the Crystallography Open Database"}, "ground_state": {"method": "r²SCAN", "program": "dft", "energy_above_hull_meV_per_atom": 0, "magnetic_order": "none"}, "run_times": {"this_property": ["r²SCAN single point with band energies, 5 runs (52 atoms, 16 k-points): from 30 s (bands at 26 k-points) to 3.9 min (bands at 320 k-points) on 16 vCPUs (AMD EPYC), summing to 12 min.", "BoltzTraP2, band interpolation and Boltzmann transport (52 atoms, 18 bands, 288 irreducible k-points): 8 s on 4 vCPUs (AMD EPYC).", "Together these used 3.3 vCPU-hours."]}}